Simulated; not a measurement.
{"formula": "Ti3O5", "space_group": "C2/m", "property": "surface energy and band edges", "of": {"face": "(0 0 1)", "termination": "O, with Ti at 0.75 Å beneath it as cut"}, "method": {"name": "r²SCAN+U (U = 1.4 eV on Ti) on a slab", "program": "dft", "known_error": "Magnets with a gap are untested, and on ten faces of other crystals ionisation energies were on average 0.8 eV too low in r²SCAN and 0.4 eV off in HSE06, and up to 1.7 and 1.1 too low. No slab in those tests had a U."}, "notes": ["The slab was started in the crystal's magnetic order, and no other was tried at the face.", "The moments are sizes, for each element's outermost atoms, however deep those lie. Each is within a sphere whose radius is about 0.4 of its atom's shortest bond, so a change in that bond at the face changes the value by that alone.", "The cut breaks 10.6 Ti–O (2.04 Å) bonds per nm², for the two new faces together.", "In the slab's middle, the orbitals that have a U started from the crystal's own filling. Near its faces they went on from a thinner slab's, which had started from that too. The free atoms were slightly shaken. The outer ions' other fillings weren't searched, and one may lie lower.", "The slab is bare and stoichiometric. A learned potential (PET-OMat) chose its cut and starting positions, from which r²SCAN+U relaxed it, with its middle held. A reconstruction may have been missed.", "The remaining notes are on the crystal's structure and ground state.", "A real form can lie above another if it is made at high pressure or temperature. DFT can also misrank two forms, as r²SCAN puts rutile above anatase, and hcp Co above bcc.", "r²SCAN+U can choose the wrong magnetic order, or give one to a crystal that really has none.", "A U can give moments to a compound with one d electron that really has none, as it does the metal SrVO₃, and VO₂, whose ions really pair."], "caution": "The crystal's structure or ground state is in some doubt; see the notes after the results.", "values": {"surface_energy_J_per_m2": 0.83, "ionisation_energy_eV": 4.98, "electron_affinity_eV": 4.34, "gap_at_face_eV": 0.65, "tensile_surface_stress_averaged_over_directions_N_per_m": -0.3, "outer_atoms_move_out_from_slab_middle_A": {"O": -0.05}, "moment_within_spheres_of_topmost_atoms_μB": {"Ti": 0.61}, "their_moment_within_spheres_in_the_crystal_μB": {"Ti": 0.56}}, "structure": {"cell": {"a": 9.949, "b": 3.808, "c": 9.506, "beta": 91.58}, "sites": [["Ti", "4i", 0.0605, 0, 0.3579], ["Ti", "4i", 0.1336, 0, 0.0479], ["Ti", "4i", 0.2144, 0, 0.7318], ["O", "4i", 0.0465, 0, 0.8462], ["O", "4i", 0.1249, 0, 0.5631], ["O", "4i", 0.2467, 0, 0.2435], ["O", "4i", 0.3187, 0, 0.9384], ["O", "4i", 0.3991, 0, 0.6583]], "relaxed_in": "r²SCAN+U (U = 1.4 eV on Ti)", "starting_structure": "a measured one from the Crystallography Open Database", "slab": {"atoms": 48, "thickness_A": 28.5, "surface_cell": {"a": 3.81, "b": 5.33, "gamma": 110.9}}}, "ground_state": {"method": "r²SCAN+U", "program": "dft", "energy_above_hull_meV_per_atom": 24, "magnetic_order": "antiferromagnetic"}, "notes_on_the_results": {"notes": ["A calculation of the band edges in HSE06 failed, since the slab's spins changed in one of its runs.", "The remaining notes are on the crystal's structure and ground state.", "The crystal lies 24 meV per atom above another structure of this formula, one from our own calculations in space group Cmc2_1."]}, "run_times": {"this_property": ["The learned potential PET-OMat, first guess at the structure, which DFT may not use (16 atoms): 7 s on 4 vCPUs (AMD EPYC).", "The learned potential PET-OMat, screening and relaxations of candidate slabs, 4 runs: from 50 s (at most 96 atoms, 1 face) to 4.7 min (at most 96 atoms, 15 faces) on 16 vCPUs (AMD EPYC), summing to 9.6 min.", "r²SCAN+U relaxation in a fixed cell, 9 runs (spin-polarised): from 4.9 min (16 atoms, 192 k-points, 7 steps) to 2.1 h (96 atoms, 9 k-points, cell with vacuum, 12 steps) on 16 vCPUs (AMD EPYC), summing to 5.1 h.", "r²SCAN+U relaxation in a fixed cell, 2 runs (spin-polarised, cell with vacuum): 47 min (48 atoms, 18 k-points, 11 steps) and 2.0 h (144 atoms, 9 k-points, 8 steps) on 32 vCPUs (AMD EPYC).", "r²SCAN+U single point, 13 runs (spin-polarised): from 45 s (16 atoms, 162 k-points) to 24 min (80 atoms, 24 k-points, cell with vacuum) on 16 vCPUs, summing to 68 min.", "r²SCAN+U single point, 2 runs (spin-polarised, cell with vacuum): 10 min (48 atoms, 90 k-points) and 18 min (144 atoms, 9 k-points) on 32 vCPUs (AMD EPYC).", "r²SCAN+U single point with band energies, 2 runs (spin-polarised): 36 s (16 atoms, 108 k-points, bands at 1 k-point) and 9.7 min (48 atoms, 48 k-points, bands at 46 k-points, cell with vacuum) on 16 vCPUs (AMD EPYC).", "r²SCAN+U single point with band energies (16 atoms, 60 k-points, bands at 1 k-point, spin-polarised): 59 s on 4 vCPUs (AMD EPYC).", "r²SCAN+U single point with band energies, 2 runs (spin-polarised, cell with vacuum): 15 min (80 atoms, 24 k-points, bands at 26 k-points) and 69 min (144 atoms, 9 k-points, bands at 14 k-points) on 32 vCPUs.", "HSE06 single point, 2 runs (spin-polarised): 8.3 min (16 atoms, 60 k-points) and 2.8 h (32 atoms, 20 k-points, cell with vacuum) on 16 vCPUs (AMD EPYC).", "HSE06 single point, with its SCF unconverged, 3 runs (spin-polarised, cell with vacuum): from 5.2 min (32 atoms, 20 k-points) to 13 min (48 atoms, 10 k-points) on 16 vCPUs (AMD EPYC), summing to 24 min.", "HSE06 single point, with its SCF unconverged, 2 runs (96 atoms, 4 k-points, spin-polarised, cell with vacuum): 19 to 56 min each on 32 vCPUs (AMD EPYC).", "r²SCAN+U relaxation in a fixed cell, with its SCF unconverged (48 atoms, 18 k-points, spin-polarised, cell with vacuum): 11 min on 16 vCPUs (AMD EPYC).", "Together these used 351 vCPU-hours.", "These runs were for 4 cuts of its faces together."]}}